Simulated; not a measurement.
{"formula": "CaFeSi2O6", "space_group": "C2/c", "property": "phonon spectrum", "method": {"name": "harmonic phonons by finite displacements in r²SCAN+U", "program": "Our DFT code for the forces and phonopy 4.13 for the interpolation, with our own scripts for the force constants and sums", "known_error": "In our tests of r²SCAN, 11 of 136 crystals with a measured structure had an imaginary mode, and in 7 crystals whose lowest mode was at 20i to 73i cm⁻¹, VASP's lay within 9 cm⁻¹ of it."}, "notes": ["The force constants are from frozen waves at 6 distinct wavevectors, on a superlattice that is at least 10 Å across.", "The LO–TO splitting is from Born charges and ε∞ found by perturbation theory in our DFT code with PBEsol+U, on the crystal as relaxed in PBEsol+U, with a U of 3.5 eV on Fe, so the longitudinal modes and the highest frequency are less sure than the rest.", "The optical frequencies at Γ are without the shift of the longitudinal modes.", "The zone's boundary is listed only where a wave doubles the cell.", "The dispersion's lines are in the reciprocal axes of the conventional cell, and run from Γ up to the wave that doubles the primitive cell. A point with * is interpolated, which is least sure for the lowest branches, and can make a real mode imaginary. At ζ = 0 the longitudinal modes have their shift for that direction.", "A negative frequency is an imaginary one.", "Wavevectors q are in the reciprocal axes of the conventional cell.", "The remaining notes are on the crystal's structure and ground state.", "In our tests on oxides, the gap in r²SCAN with a U missed measured ones by 0.5 eV on average, and was about as often too wide as too narrow.", "r²SCAN+U can choose the wrong magnetic order, or give one to a crystal that really has none."], "caution": "Some of these results are doubtful; see the notes after them.", "values": {"has_imaginary_modes": true, "most_imaginary_frequency_cm-1": -191, "most_imaginary_at": "q = (1, 0, 0)", "highest_frequency_cm-1": 1146, "optical_frequencies_at_gamma_cm-1": [106, 119, 123, 143, 144, 154, 165, 178, 179, 185, 187, 212, 221, 227, 235, 251, 272, 273, 286, 289, 293, 295, 310, 324, 335, 338, 358, 374, 375, 377, 404, 431, 440, 459, 470, 485, 489, 491, 501, 521, 544, 616, 654, 673, 705, 862, 864, 886, 907, 942, 960, 964, 1009, 1020, 1027, 1033, 1055], "highest_longitudinal_frequency_at_gamma_cm-1": 1122, "frequencies_at_zone_boundary_cm-1": {"q = (1, 0, 0)": [-191, 65, 95, 111, 119, 127, 131, 151, 159, 176, 188, 188, 190, 193, 202, 216, 238, 244, 247, 262, 263, 273, 290, 305, 313, 317, 324, 346, 351, 364, 368, 374, 375, 400, 432, 442, 461, 469, 472, 497, 502, 502, 509, 566, 634, 656, 689, 690, 862, 864, 905, 921, 944, 955, 968, 985, 993, 1009, 1043, 1146], "q = (1/2, 1/2, 0)": [-94, 81, 93, 100, 105, 132, 138, 144, 152, 152, 159, 181, 188, 189, 216, 224, 239, 244, 254, 256, 266, 281, 286, 299, 307, 318, 331, 337, 350, 357, 366, 376, 394, 394, 436, 451, 457, 457, 487, 490, 505, 506, 535, 546, 626, 653, 684, 698, 862, 864, 902, 903, 961, 967, 975, 986, 1009, 1024, 1049, 1127], "q = (1, 0, 1/2)": [77, 77, 132, 132, 142, 142, 159, 159, 171, 171, 186, 186, 200, 200, 220, 220, 252, 252, 269, 269, 278, 278, 301, 301, 310, 310, 319, 319, 340, 340, 382, 382, 406, 406, 423, 423, 440, 440, 474, 474, 535, 535, 543, 543, 625, 625, 677, 677, 908, 908, 919, 919, 953, 953, 982, 982, 986, 986, 1071, 1071], "q = (1/2, 1/2, 1/2)": [94, 109, 123, 132, 141, 144, 148, 152, 154, 179, 182, 188, 211, 213, 228, 233, 235, 241, 265, 277, 280, 286, 293, 306, 307, 313, 317, 325, 349, 359, 365, 371, 410, 411, 415, 415, 452, 457, 459, 469, 530, 537, 539, 546, 639, 643, 667, 670, 895, 906, 914, 916, 958, 961, 976, 978, 1021, 1027, 1038, 1064], "q = (0, 0, 1/2)": [96, 96, 111, 111, 130, 130, 143, 143, 188, 188, 192, 192, 216, 216, 224, 224, 258, 258, 265, 265, 276, 276, 298, 298, 314, 314, 321, 321, 349, 349, 386, 386, 403, 403, 421, 421, 426, 426, 490, 490, 522, 522, 558, 558, 646, 646, 665, 665, 888, 888, 935, 935, 947, 947, 984, 984, 1034, 1034, 1042, 1042]}, "dispersion_cm-1": {"(ζ, 0, 0)": {"ζ = 0": [0, 0, 0, 106, 123, 133, 143, 145, 154, 165, 178, 185, 187, 194, 212, 226, 227, 235, 252, 272, 273, 286, 289, 295, 310, 319, 335, 338, 358, 364, 374, 377, 381, 404, 431, 442, 459, 471, 485, 489, 491, 501, 521, 544, 631, 654, 673, 705, 862, 864, 886, 907, 960, 964, 968, 1009, 1020, 1027, 1055, 1121], "ζ = 1/2*": [-72, 38, 70, 117, 123, 129, 130, 138, 153, 156, 173, 176, 201, 206, 210, 216, 226, 242, 242, 258, 261, 286, 289, 300, 313, 324, 337, 339, 358, 364, 376, 376, 386, 388, 427, 451, 456, 471, 474, 494, 497, 503, 515, 555, 634, 652, 678, 701, 862, 864, 900, 906, 956, 968, 972, 983, 1011, 1014, 1051, 1136], "ζ = 1": [-191, 65, 95, 111, 119, 127, 131, 151, 159, 176, 188, 188, 190, 193, 202, 216, 238, 244, 247, 262, 263, 273, 290, 305, 313, 317, 324, 346, 351, 364, 368, 374, 375, 400, 432, 442, 461, 469, 472, 497, 502, 502, 509, 566, 634, 656, 689, 690, 862, 864, 905, 921, 944, 955, 968, 985, 993, 1009, 1043, 1146]}, "(0, ζ, 0)": {"ζ = 0": [0, 0, 0, 106, 119, 123, 143, 144, 154, 165, 178, 179, 187, 190, 221, 227, 235, 238, 251, 272, 273, 289, 293, 295, 303, 310, 324, 335, 338, 359, 374, 375, 377, 411, 431, 440, 470, 471, 489, 491, 494, 521, 544, 546, 616, 654, 677, 705, 862, 864, 886, 920, 942, 964, 985, 1009, 1020, 1027, 1033, 1116], "ζ = 1/2*": [-121, 68, 71, 117, 118, 121, 131, 147, 148, 152, 163, 183, 191, 203, 214, 234, 235, 245, 245, 259, 259, 293, 294, 295, 310, 319, 321, 333, 333, 365, 365, 378, 378, 411, 438, 440, 455, 470, 485, 492, 499, 514, 524, 560, 626, 656, 684, 698, 863, 863, 889, 922, 947, 960, 983, 998, 1011, 1018, 1035, 1132], "ζ = 1": [-191, 65, 95, 111, 119, 127, 131, 151, 159, 176, 188, 188, 190, 193, 202, 216, 238, 244, 247, 262, 263, 273, 290, 305, 313, 317, 324, 346, 351, 364, 368, 374, 375, 400, 432, 442, 461, 469, 472, 497, 502, 502, 509, 566, 634, 656, 689, 690, 862, 864, 905, 921, 944, 955, 968, 985, 993, 1009, 1043, 1146]}, "(0, 0, ζ)": {"ζ = 0": [0, 0, 0, 106, 121, 123, 143, 146, 154, 165, 178, 184, 185, 187, 212, 221, 227, 235, 251, 272, 273, 286, 289, 295, 309, 310, 324, 335, 338, 358, 374, 377, 387, 404, 431, 459, 466, 485, 489, 491, 501, 521, 544, 552, 616, 654, 673, 705, 864, 886, 907, 938, 947, 960, 964, 1009, 1020, 1027, 1055, 1059], "ζ = 1/4*": [59, 64, 104, 119, 121, 144, 151, 160, 163, 175, 183, 196, 199, 202, 204, 214, 229, 249, 255, 260, 277, 281, 294, 300, 302, 316, 322, 326, 351, 361, 362, 386, 401, 402, 420, 433, 447, 478, 494, 505, 508, 520, 524, 562, 620, 652, 670, 694, 874, 890, 919, 940, 945, 957, 966, 1001, 1027, 1027, 1048, 1054], "ζ = 1/2": [96, 96, 111, 111, 130, 130, 143, 143, 188, 188, 192, 192, 216, 216, 224, 224, 258, 258, 265, 265, 276, 276, 298, 298, 314, 314, 321, 321, 349, 349, 386, 386, 403, 403, 421, 421, 426, 426, 490, 490, 522, 522, 558, 558, 646, 646, 665, 665, 888, 888, 935, 935, 947, 947, 984, 984, 1034, 1034, 1042, 1042]}}, "density_of_states": {"bin_width_cm-1": 100, "percent_of_modes": [3, 18, 18, 15, 12, 7, 6, 0, 3, 10, 6, 1], "percent_imaginary": 0.7}, "mean_frequency_cm-1": null, "zero_point_energy_meV_per_atom": null, "vibrational_entropy_J_per_K_mol_atoms": null, "isochoric_heat_capacity_J_per_K_mol_atoms": null}, "structure": {"cell": {"a": 9.848, "b": 9.034, "c": 5.256, "beta": 104.67}, "sites": [["Ca", "4e", 0, 0.1999, 0.25], ["Fe", "4e", 0, 0.5912, 0.25], ["Si", "8f", 0.2117, 0.0926, 0.7658], ["O", "8f", 0.1199, 0.4085, 0.1546], ["O", "8f", 0.1359, 0.2461, 0.6751], ["O", "8f", 0.1499, 0.0197, 0.006]], "relaxed_in": "r²SCAN+U (U = 2.5 eV on Fe)", "starting_structure": "a measured one from the Crystallography Open Database"}, "measured": ["The measured heat capacity is 17.53 J/(K·mol of atoms), at 298 K (assessed by Robie and Hemingway, U.S. Geological Survey Bulletin 2131, 1995).", "The measured standard entropy is 17.42 J/(K·mol of atoms), at 298 K (assessed by Robie and Hemingway, U.S. Geological Survey Bulletin 2131, 1995).", "A measured heat capacity is at constant pressure, and so tends to lie above one at constant volume. It also includes any share of the spins and of the conduction electrons.", "A measured entropy includes any share of the spins and of the conduction electrons, and what expansion adds, which a value at a fixed volume leaves out."], "ground_state": {"method": "r²SCAN+U", "program": "our DFT code", "energy_above_hull_meV_per_atom": 0, "magnetic_order": "antiferromagnetic"}, "notes_on_the_results": {"notes": ["There are imaginary modes at 2 of the 6 wavevectors that were calculated. The lowest calculated mode is 191i cm⁻¹ at the zone-boundary point q = (1, 0, 0). It has 71% of its kinetic energy on O and 13% on Ca. O moves furthest. So the crystal would distort at 0 K, unless zero-point motion prevents it. Heat can make such a structure stable, which harmonic phonons can't show.", "The sums over the modes don't count as values, since they need every mode to be real. With every imaginary mode, which is 0.7% of all, taken as a real one of the same size, the sums over the zone give a mean frequency of 455 cm⁻¹, a zero-point energy of 84.6 meV per atom, and at 298 K an entropy of 16.3 and a heat capacity of 17.0 J/(K·mol of atoms). The lowest gap in the spectrum runs from 566 to 611 cm⁻¹.", "The forces are those of its calculated antiferromagnetic order at 0 K."]}, "run_times": {"this_property": ["Our DFT code, r²SCAN+U single point, 139 runs (spin-polarised): from 28 s (40 atoms, 48 k-points) to 4.1 min (80 atoms, 24 k-points) on 16 vCPUs, summing to 3.3 h.", "Our DFT code, PBEsol+U single point, 3 runs (40 atoms, spin-polarised): from 10 s (24 k-points) to 22 s (84 k-points) on 16 vCPUs (AMD EPYC), summing to 43 s.", "Our DFT code, PBEsol+U search for the lowest filling of the orbitals (40 atoms, 6 k-points, spin-polarised, light settings): 87 s on 4 vCPUs (AMD EPYC).", "Our DFT code, PBEsol+U relaxation (40 atoms, 24 k-points, spin-polarised, 6 steps): 18 s on 16 vCPUs (AMD EPYC).", "Our DFT code, PBEsol+U single point with band energies, 3 runs (40 atoms, 84 k-points, spin-polarised): from 24 s (bands at 10 k-points) to 51 s (bands at 81 k-points) on 16 vCPUs, summing to 1.7 min.", "Our DFT code, PBEsol+U DFPT permittivity and Born charges with their ground state (40 atoms, 45 k-points, 96-point k-mesh for the field's response in a reduced basis, spin-polarised): 10 min on 16 vCPUs (AMD EPYC).", "phonopy, phonon spectrum and thermal properties from given force constants (20 atoms): 18 s on 4 vCPUs (Intel Xeon).", "phonopy, phonon density of states from given force constants (20 atoms): 5 s on 4 vCPUs (Intel Xeon).", "phonopy, phonon dispersion from given force constants (20 atoms): 2 s on 4 vCPUs (Intel Xeon).", "Together these used 56 vCPU-hours."]}}